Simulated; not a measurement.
{"formula": "C10H16N2O4", "space_group": "P2_1", "property": "band gap under pressure", "method": {"name": "r²SCAN+rVV10, from cells of slightly less and more volume with the shape and atoms relaxed, at 0 K", "program": "dft", "known_error": "In our tests of r²SCAN on nine mostly stiff crystals without moments, the gap's dE/d ln V was on average 1.0 eV from the measured one and its dE/dP 7 meV per GPa, though a soft crystal's error per GPa can be many times that."}, "notes": ["Its molecules, chains or layers are only weakly bound to one another, so the modulus, and any slope per GPa, is rough.", "The remaining notes are on the crystal's structure and ground state.", "In a crystal of molecules, the gap in r²SCAN+rVV10 was typically 35 to 45% narrower than by G₀W₀ in our tests."], "structure": {"cell": {"a": 5.451, "b": 6.715, "c": 15.384, "beta": 96.41}, "sites": [["C", "2a", 0.0246, 0, 0.4413], ["C", "2a", 0.0412, 0.3001, 0.1604], ["C", "2a", 0.0578, 0.3841, 0.0788], ["C", "2a", 0.0671, 0.4153, 0.7189], ["C", "2a", 0.1386, 0.8685, 0.9868], ["C", "2a", 0.1723, 0.7003, 0.8223], ["C", "2a", 0.1945, 0.256, 0.7774], ["C", "2a", 0.1885, 0.62, 0.7313], ["C", "2a", 0.3504, 0.7661, 0.9704], ["C", "2a", 0.3669, 0.682, 0.8885], ["H", "2a", 0.03, 0.721, 0.3828], ["H", "2a", 0.0596, 0.9266, 0.5043], ["H", "2a", 0.1143, 0.6153, 0.5552], ["H", "2a", 0.0857, 0.7242, 0.6862], ["H", "2a", 0.12, 0.1092, 0.7598], ["H", "2a", 0.1284, 0.9288, 0.2717], ["H", "2a", 0.1663, 0.2842, 0.8454], ["H", "2a", 0.1255, 0.9371, 0.0499], ["H", "2a", 0.193, 0.3158, 0.2119], ["H", "2a", 0.1959, 0.0629, 0.4234], ["H", "2a", 0.2228, 0.4641, 0.0666], ["H", "2a", 0.2511, 0.3152, 0.6145], ["H", "2a", 0.3928, 0.255, 0.7721], ["H", "2a", 0.4668, 0.7262, 0.6802], ["H", "2a", 0.5047, 0.7519, 0.0211], ["H", "2a", 0.4663, 0.1061, 0.125], ["O", "2a", 0.2168, 0.4898, 0.3726], ["O", "2a", 0.3858, 0.9574, 0.6259], ["O", "2a", 0.434, 0.6015, 0.7097], ["O", "2a", 0.4614, 0.7277, 0.4235], ["N", "2a", 0.0718, 0.3515, 0.6253], ["N", "2a", 0.431, 0.5573, 0.3903]], "relaxed_in": "r²SCAN+rVV10", "starting_structure": "a measured one from the Crystallography Open Database"}, "values": {"gap_slope_with_pressure_meV_per_GPa": -194, "gap_slope_with_log_volume_eV": 2.29, "least_direct_gap_slope_with_log_volume_eV": 1.75, "hydrostatic_bulk_modulus_GPa": 11.8}, "ground_state": {"method": "r²SCAN+rVV10", "program": "dft", "energy_above_hull_meV_per_atom": 271, "band_gap_eV": 3.77, "magnetic_order": "none"}, "notes_on_the_results": {"notes": ["With 2% less and more volume (steps of 0.02 in ln V), and the shape and atoms relaxed, the pressure changes by +0.26 and −0.21 GPa, which is a bulk modulus of 11.8 GPa. Each 1% of volume changes a by 0.33%, b by 0.10% and c by 0.59%, and the angles too.", "The r²SCAN+rVV10 gap changes by −45 meV when squeezed and by +46 meV when stretched, so dE/d ln V is 2.29 eV and dE/dP is −194.4 meV per GPa.", "The least direct gap changes by −35 meV when squeezed and by +35 meV when stretched, so its dE/d ln V is 1.75 eV and its dE/dP is −148.7 meV per GPa.", "The remaining notes are on the crystal's structure and ground state.", "Its volume ends 5% smaller than in the measured structure from which it began. The calculation leaves out thermal and zero-point expansion."]}, "run_times": {"this_property": ["r²SCAN+rVV10 relaxation in a fixed cell, 9 runs (64 atoms, 72 k-points): from 52 s (1 step) to 3.1 min (11 steps) on 16 vCPUs, summing to 16 min.", "r²SCAN+rVV10 single point with band energies, 3 runs (64 atoms, 24 k-points, bands at 39 k-points): 30 to 44 s each on 16 vCPUs (Intel Xeon), summing to 1.9 min.", "Together these used 4.8 vCPU-hours."]}}